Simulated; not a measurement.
{"formula": "CaMoO4", "space_group": "I4_1/a", "property": "the optical frequencies, with the atoms that move in each", "method": {"name": "lattice dynamics at Γ, starting from the crystal as relaxed in r²SCAN", "program": "our DFT code", "run_in": "r²SCAN", "as_run": ["Our DFT code calculated the vibrations at Γ by perturbation theory in r²SCAN, for the relaxed crystal."], "in_general": "The harmonic frequencies at the zone centre of the primitive cell are calculated in the ground state's own method and magnetic order, for a metal or an insulator. They leave out the longitudinal shift, anharmonicity and the rest of the zone, so they can't show that a crystal is stable. Against 15 or more crystals' measurements, r²SCAN's and HSE06's highest frequency was typically 2 or 3% off, more if soft. Our DFT code gives the force constants, or VASP the forces on displaced atoms, from which our own scripts take them. The scripts impose the crystal's symmetry and the acoustic sum rule, and find the modes."}, "notes": ["Our DFT code calculated the vibrations at Γ by perturbation theory in r²SCAN, for the relaxed crystal."], "structure": {"origin_choice": 2, "cell": {"a": 5.226, "c": 11.383}, "sites": [["Ca", "4a", 0, 0.25, 0.125], ["Mo", "4b", 0, 0.25, 0.625], ["O", "16f", 0.1506, 0.0075, 0.7097]], "relaxed_in": "r²SCAN", "starting_structure": "a measured one from the Crystallography Open Database"}, "values": {"lowest_optical_vibration_at_Γ_in_cm⁻¹": 113, "highest_vibration_at_Γ_without_the_longitudinal_shift_in_cm⁻¹": 895}, "notes_on_the_results": {"notes": ["Optical vibrations at Γ in cm⁻¹, each with the element that has the largest share of its kinetic energy: 113 (73% Mo), 147 (×2, 62% Mo), 151 (×2, 96% O), 192 (67% Ca), 192 (×2, 86% Ca), 204 (×2, 76% Ca), 212 (100% O), 217 (93% Ca), 249 (81% O), 266 (100% O), 273 (×2, 89% O), 315 (×2, 86% O), 322 (100% O), 329 (96% O), 397 (96% O), 405 (×2, 94% O), 428 (100% O), 430 (96% O), 777 (83% O), 797 (×2, 78% O), 798 (×2, 80% O), 849 (78% O), 892 (100% O), 895 (100% O). In a polar crystal these are the transverse frequencies.", "Each element's frequency in cm⁻¹, if one of its atoms moved in every primitive cell, all in step, with the other atoms held, as a root mean square over sites and directions: Ca 197, Mo 394 and O 510. The root mean square of all the frequencies at Γ, with the three acoustic ones as zero, is 453 cm⁻¹."]}, "run_times": {"this_calculation": ["Our DFT code, r²SCAN DFPT Γ-point phonons with their ground state (12 atoms, 75 k-points): 4.4 min on 16 vCPUs (Intel Xeon)."]}}